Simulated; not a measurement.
{"formula": "PbNb5Se8", "space_group": "C2/m", "property": "electric field gradients and quadrupole couplings", "method": {"name": "r²SCAN", "program": "dft", "known_error": "In our tests on 74 crystals, none a known magnet or with a U, 83 quadrupole couplings lay typically 10% from the measured ones, but small ones can be far off, and in four salts with nearly degenerate d orbitals Fe's Mössbauer splittings were mostly 1.6 to 3 times too large."}, "notes": ["The gradients are for atoms at rest. Vzz is the tensor's principal value of largest size. A coupling is the size of eQVzz/h, for the isotope's tabulated quadrupole moment Q (Stone, IAEA, INDC(NDS)-0833, 2021). A site's number counts its element's sites in the structure's order.", "Spin–orbit coupling is left out, which can move the gradients at and beside Pb. In our tests it moved some heavy elements' by next to nothing, and Bi's in Bi₂Se₃ by over half.", "We haven't compared a gradient at Pb with measurement, so the known error doesn't cover it.", "The gradients are those of the magnetic state, whose order, uneven filling of the orbitals or slight distortion can give a site a gradient or an asymmetry that the structure's symmetry forbids. Where it makes a site's atoms differ, the largest is given. An NQR line leaves out the hyperfine field of that order, which would split it."], "caution": "Some of these results are doubtful; see the notes after them.", "values": {"sites": {"Pb": {"Vzz_1e21_V_per_m2": -59.4, "asymmetry": 0.2}, "Nb1": {"Vzz_1e21_V_per_m2": -7.49, "asymmetry": 0.28, "Vzz_axis": "towards a neighbouring Se", "isotope": "93Nb", "quadrupole_coupling_size_MHz": 58.0, "highest_NQR_line_MHz": 9.6}, "Nb2": {"Vzz_1e21_V_per_m2": 5.05, "asymmetry": 0.72, "Vzz_axis": "at 32° to its shortest bond (to Se)", "isotope": "93Nb", "quadrupole_coupling_size_MHz": 39.0, "highest_NQR_line_MHz": 6.23}, "Nb3": {"Vzz_1e21_V_per_m2": -4.54, "asymmetry": 0.2, "Vzz_axis": "at 15° to its shortest bond (to Se)", "isotope": "93Nb", "quadrupole_coupling_size_MHz": 35.1, "highest_NQR_line_MHz": 5.83}, "Se1": {"Vzz_1e21_V_per_m2": 6.87, "asymmetry": 0.75}, "Se2": {"Vzz_1e21_V_per_m2": -2.72, "asymmetry": 0.33}, "Se3": {"Vzz_1e21_V_per_m2": -1.61, "asymmetry": 0.19}, "Se4": {"Vzz_1e21_V_per_m2": 7.24, "asymmetry": 0.02}}}, "structure": {"cell": {"a": 18.684, "b": 3.468, "c": 9.39, "beta": 103.35}, "sites": [["Pb", "2a", 0, 0, 0], ["Nb", "2d", 0, 0.5, 0.5], ["Nb", "4i", 0.1404, 0, 0.5016], ["Nb", "4i", 0.2128, 0, 0.8727], ["Se", "4i", 0.0692, 0, 0.698], ["Se", "4i", 0.2599, 0, 0.34], ["Se", "4i", 0.3492, 0, 0.9921], ["Se", "4i", 0.4147, 0, 0.6898]], "relaxed_in": "r²SCAN", "starting_structure": "a calculated one from the Materials Project"}, "ground_state": {"method": "r²SCAN", "program": "dft", "energy_above_hull_meV_per_atom": 87, "magnetic_order": "ferromagnetic", "kind_of_order_is_decided_in_this_method": false}, "notes_on_the_results": {"notes": ["By Löwdin's projections, Nb1's d orbitals hold 4.35 electrons, and dxy + dx²−y² − (dxz + dyz)/2 − dz² is −0.31, with z along the axis of Vzz; Nb2's d orbitals hold 4.16 electrons, and dxy + dx²−y² − (dxz + dyz)/2 − dz² is +0.07, with z along the axis of Vzz; Nb3's d orbitals hold 4.25 electrons, and dxy + dx²−y² − (dxz + dyz)/2 − dz² is −0.24, with z along the axis of Vzz. These counts move charge from anions to cations, so they compare only between sites with like neighbours, and to about 0.03 electron. A positive imbalance makes Vzz more positive, but uneven p orbitals, which aren't counted, often outweigh it.", "At Pb, Se1, Se2, Se3 and Se4, a coarser mesh of k-points may change the gradient by up to a quarter, or by 0.04 × 10²¹ V/m² where it is small.", "The remaining notes are on the crystal's structure and ground state.", "The magnetic order is undecided, since the lowest states are too close to rank with confidence. DFT often gives a metal weak moments that the real one lacks, so this one's may not be real."]}, "run_times": {"this_property": ["r²SCAN single point with electric field gradients, 2 runs (14 atoms, spin-polarised): 73 s (360 k-points) and 2.2 min (648 k-points) on 16 vCPUs (AMD EPYC).", "r²SCAN single point (14 atoms, 360 k-points, spin-polarised): 1.8 min on 16 vCPUs (AMD EPYC).", "Together these used 83 vCPU-minutes."]}}